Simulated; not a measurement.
{"formula": "SrTiVO5", "space_group": "C2/c", "property": "effective masses", "method": {"name": "r²SCAN+U without spin–orbit coupling or phonons, as the bare bands' conductivity masses, averaged over each edge's carriers at 300 K", "program": "The DFT code and BoltzTraP2 26.3.1", "known_error": "We have no test on magnets, whose masses depend strongly on the functional and the U."}, "notes": ["A carrier's mass is the harmonic mean over directions.", "The distance to the next band is the least at one k-point, among the states within 0.1 eV of the edge.", "A density-of-states mass is that of one band with both spins which would hold as many carriers.", "The moments are held in their order, which a real crystal may have lost at 300 K. Another order, even of nearly the same energy, can halve or double a heavy mass.", "These masses can depend strongly on the U, and with the same U two codes differed by a quarter in one of our tests. Real carriers in such a crystal may hop as small polarons, which are left out.", "Coordinates of k are in the reciprocal axes of the conventional cell.", "The remaining notes are on the crystal's structure and ground state.", "r²SCAN+U can choose the wrong magnetic order, or give one to a crystal that really has none.", "A U can give moments to a compound with one d electron that really has none, as it does the metal SrVO₃, and VO₂, whose ions really pair."], "caution": "Some of these results are doubtful; see the notes after them.", "values": {"electron_mass_mₑ": 1.3, "electron_masses_by_direction_mₑ": {"at 11° from [10−1]": 1.3, "along b": 1.3, "at 6° from [101]": 1.4}, "electron_density_of_states_mass_mₑ": 0.79, "effective_density_of_conduction_states_at_300_K_per_cm3": 1.8e+19, "conduction_bottom_at": "Γ", "distance_to_the_next_conduction_band_of_its_spin_eV": 0.44, "distance_to_the_conduction_bottom_of_the_other_spin_eV": 0.45, "hole_mass_mₑ": 2.6, "hole_masses_by_direction_mₑ": {"along b": 1.8, "at 16° from [101]": 2.3, "at 12° from [10−1]": 6.2}, "hole_density_of_states_mass_mₑ": 2.0, "effective_density_of_valence_states_at_300_K_per_cm3": 7e+19, "valence_top_at": "zone-boundary point k = (0, 1, 0)", "distance_to_the_next_valence_band_of_its_spin_eV": 0.32, "distance_to_the_valence_top_of_the_other_spin_eV": 2.58}, "structure": {"cell": {"a": 6.699, "b": 9.246, "c": 7.217, "beta": 111.82}, "sites": [["Sr", "4e", 0, 0.3263, 0.25], ["Ti", "4a", 0, 0, 0], ["V", "4e", 0, 0.6814, 0.25], ["O", "4e", 0, 0.0593, 0.25], ["O", "8f", 0.0923, 0.2007, 0.6007], ["O", "8f", 0.187, 0.4391, 0.919]], "relaxed_in": "r²SCAN+U (U = 1.4 eV on Ti and 1 eV on V)", "starting_structure": "a calculated one from the Alexandria database"}, "ground_state": {"method": "r²SCAN+U", "program": "dft", "energy_above_hull_meV_per_atom": 53, "magnetic_order": "ferromagnetic", "kind_of_order_is_decided_in_this_method": false}, "notes_on_the_results": {"notes": ["The gap of these bands, 0.36 eV, is well under HSE06's, 1.74, but HSE06 can overstate the gaps of such compounds, so either may be the nearer.", "The real crystal may be a metal, without these band edges.", "The remaining notes are on the crystal's structure and ground state.", "The magnetic order is undecided, since the lowest states are too close to rank with confidence.", "The gap depends on the order: in r²SCAN+U and on the same k-points, another state, with opposed spins and no net moment, has a gap that is 0.39 eV wider."]}, "run_times": {"this_property": ["r²SCAN+U single point with band energies, 5 runs (16 atoms, 192 k-points, spin-polarised): from 22 s (bands at 88 k-points) to 51 s (bands at 320 k-points) on 16 vCPUs (AMD EPYC), summing to 3.2 min.", "BoltzTraP2, band interpolation and Boltzmann transport (16 atoms, 5 bands, 518 irreducible k-points): 10 s on 4 vCPUs (AMD EPYC).", "Together these used 52 vCPU-minutes."]}}